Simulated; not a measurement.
{"formula": "BaY2Mg9", "space_group": "R-3m", "property": "orbital make-up of the electronic states", "method": {"name": "r²SCAN, with Löwdin's projections of the states", "program": "our DFT code", "known_error": "In our tests on 61 crystals, our DFT code and VASP agreed within 0.05 eV on a centre and 1 point on a share nine times in ten, but another choice of orbitals often changes a share by 10 to 60% of itself, and typically moves a centre by 0.1 eV, or by 0.3 for an early metal's d and 0.7 for a metal's p."}, "notes": ["Our DFT code projects the states on free atoms' orbitals, made orthogonal by Löwdin's method, and our own script averages over energy, so counts and shares are approximate.", "A shell's centre is the mean energy of the middle 80% of its filled states, over all its element's atoms, and its marks are the means around their 10% and 90% points. Its count includes its share of the bonds, so a formally empty shell has one too.", "Energies are from the Fermi level, and states are counted down to −17 eV. A shell may have gaps between its marks, so its centre is a mean and needn't be a level. Weight in a distant band can pull a mark far out, and the centre too.", "Densities of states are of both spins, and are converged to about 5%, except beside narrow peaks and in dips. Those at the Fermi level are averaged over about 0.1 eV, so beside a steep edge they take in its tail.", "The empty d shell of Ba is projected on for the shares, and not for the counts.", "The d shells of Ba and Y are wide enough to take in part of the neighbours' states, so their weight in the filled states and at the Fermi level can be too high.", "These states are calculated without spin–orbit coupling, which would split Ba 5p."], "caution": "Some of these results are doubtful; see the notes after them.", "values": {"filled_shells": {"Ba 5p": {"electrons_per_atom": 6.0, "centre_eV": -13.88, "lower_mark_eV": -13.9, "upper_mark_eV": -13.8}, "Y 4d": {"electrons_per_atom": 2.4, "centre_eV": -1.04, "lower_mark_eV": -3.0, "upper_mark_eV": -0.1}}, "states_at_the_fermi_level_per_eV_per_atom": 0.77, "mean_states_per_eV_per_atom_in_ranges_from_the_fermi_level": {"−1.5 to 0 eV": 0.6, "−0.3 to 0 eV": 0.72, "0 to 0.3 eV": 0.81, "0 to 1.5 eV": 0.57}, "shares_at_the_fermi_level_percent": {"Y 4d": 42, "Ba 5d": 12, "the rest": 46}, "states_at_the_fermi_level_per_eV_per_atom_of_its_element": {"Ba 5d": 1.08, "Y 4d": 1.95}}, "structure": {"cell": {"a": 6.186, "c": 29.886}, "sites": [["Ba", "3a", 0, 0, 0], ["Y", "6c", 0, 0, 0.1483], ["Mg", "3b", 0, 0, 0.5], ["Mg", "6c", 0, 0, 0.3345], ["Mg", "18h", 0.1637, 0.8363, 0.2471]], "relaxed_in": "r²SCAN", "starting_structure": "a calculated one from the Alexandria database"}, "ground_state": {"method": "r²SCAN", "program": "our DFT code", "energy_above_hull_meV_per_atom": 11, "magnetic_order": "ferromagnetic", "kind_of_order_is_decided_in_this_method": false}, "notes_on_the_results": {"notes": ["Within 1.5 eV of the Fermi level the density of states, per eV and atom and averaged over about 0.1 eV, is highest (0.83) at +0.15 eV. It stays above half of that from −1.33 to +0.93 eV. Within 1.5 eV of the Fermi level it is lowest (0.21) at +1.10 eV.", "The rest of the states lies in shells that aren't named, such as most elements' outer s, or in no orbital, as between the atoms. At the Fermi level it is so large that the named shells are a poor description. Most metals' empty p shells aren't projected on, so their neighbours' counts and shares take in part of that weight.", "The remaining notes are on the crystal's structure and ground state.", "The magnetic order is undecided, since a rougher run with opposed spins, which are slight within the atomic spheres, ended near or below parallel spins and wasn't followed up. DFT often gives a metal weak moments that the real one lacks, so this one's may not be real."]}, "run_times": {"this_property": ["Our DFT code, r²SCAN single point with density of states, 4 runs (12 atoms, 7×7×7 k-mesh, 13×13×13 k-mesh for the density of states, spin-polarised): 85 s to 1.9 min each on 16 vCPUs (AMD EPYC), summing to 6.8 min.", "Of these, the runs added for the analysis of the shells (methods run: r²SCAN) used 55 vCPU-minutes.", "Of these, the runs added for the analysis of the Fermi level (methods run: r²SCAN) used 54 vCPU-minutes.", "A calculation may also rest on runs that weren't added for it."]}}